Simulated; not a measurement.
{"formula": "La3Co2In7", "space_group": "Cmmm", "property": "Bader charges", "method": {"name": "r²SCAN, with Bader's analysis of the density", "program": "our DFT code", "known_error": "In our tests on over 100 crystals, our DFT code's and VASP's mean charges of an element differed by 0.01 e in the median, and by about 0.3 e at most, in perchlorates, where our DFT code's match a calculation with all the electrons."}, "notes": ["Sites are numbered by element in the order of the structure's list, and are given only where an element's atoms differ by 0.05 e or more.", "A Bader charge is not an oxidation state: in a salt it's usually smaller, and in an alloy it also counts how the atoms share the space.", "Our own script averages the atoms' charges, and gives any maximum of the density on a bond between two like atoms of a non-metal or metalloid to those atoms.", "Electrons between the atoms, as in an electride, count as an atom's unless the density has a maximum there.", "The remaining notes are on the crystal's structure and ground state.", "r²SCAN puts the magnetic metals Cr, Fe and Co too low in energy beside many of their compounds, so one that has been made can seem unstable, most of all where that element is among its competing phases.", "r²SCAN can give a metal moments that are too large, or that the real one lacks, and can choose the wrong order."], "caution": "The crystal's structure or ground state is in some doubt; see the notes after the results.", "values": {"mean_charges_e": {"La": 1.41, "Co": -0.53, "In": -0.45}, "charges_of_unlike_sites_e": {"La1": 1.24, "La2": 1.49, "In1": -0.5, "In2": -0.78, "In3": -0.27, "In4": -0.28}, "mean_basin_volumes_Å3": {"La": 24.6, "Co": 18.5, "In": 27.5}}, "structure": {"cell": {"a": 4.648, "b": 28.15, "c": 4.63}, "sites": [["La", "2a", 0, 0, 0], ["La", "4j", 0, 0.3195, 0.5], ["Co", "4i", 0, 0.1298, 0], ["In", "2c", 0.5, 0, 0.5], ["In", "4i", 0, 0.2204, 0], ["In", "4i", 0, 0.4123, 0], ["In", "4j", 0, 0.0871, 0.5]], "relaxed_in": "r²SCAN", "starting_structure": "a calculated one from the Open Quantum Materials Database"}, "ground_state": {"method": "r²SCAN", "program": "our DFT code", "energy_above_hull_meV_per_atom": 124, "magnetic_order": "antiferromagnetic"}, "notes_on_the_results": {"notes": ["The remaining notes are on the crystal's structure and ground state.", "In its magnetic order, a distortion shifts atoms by up to 0.02 Å, which is averaged out in the structure that is given."]}, "run_times": {"this_property": ["Our DFT code, r²SCAN single point with Bader charges (24 atoms, 180 k-points, spin-polarised): 3.2 min on 16 vCPUs (Intel Xeon)."]}}